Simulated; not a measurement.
{"formula": "Li4MoO5", "space_group": "P-1", "property": "Seebeck coefficient against doping and temperature", "of": {"carriers": "holes"}, "method": {"name": "Boltzmann equation at a constant relaxation time, on r²SCAN's bands with spin–orbit coupling", "program": "The DFT code and BoltzTraP2 26.3.1", "known_error": "In our only tests with gaps over 1 eV in r²SCAN, on three oxides and TiCoSb, whose gaps reach 2.2 eV, it fell short of all 14 measured coefficients, typically by a third."}, "notes": ["BoltzTraP2 interpolated the bands from 344 k-points that symmetry leaves distinct, and misses further points near the edges by about 1 meV.", "Each mass is that of one parabolic band with as many holes and the same conductivity or Seebeck coefficient.", "The values without an axis are for grains of all orientations side by side. In so low a symmetry the axes are the conductivity's principal ones, which are found anew at each doping and temperature.", "While one sign of carrier conducts, the coefficient depends on how the relaxation time changes with energy, and not on its length. The second set of values has scattering in proportion to the density of states, which in doped crystals missed measurements by more, nearly always falling short, and sometimes had the wrong sign.", "Doping only moves the Fermi level in the static crystal's bands, which is crude at 10²¹ per cm³. Phonon drag and polarons are left out, and whether the crystal can be so doped or so heated isn't calculated.", "The remaining notes are on the crystal's structure and ground state.", "A real form can lie above another if it is made at high pressure or temperature. DFT can also misrank two forms, as r²SCAN puts rutile above anatase, and hcp Co above bcc.", "In a wide-gap oxide of Ti, V, Nb, Ta, Mo or W, the gap in r²SCAN is typically 0 to 15% below the measured edge of absorption, by our tests."], "caution": "Some of these results are doubtful; see the notes after them.", "structure": {"cell": {"a": 5.045, "b": 5.111, "c": 7.652, "alpha": 107.93, "beta": 102.26, "gamma": 101.52}, "sites": [["Li", "1a", 0, 0, 0], ["Li", "1f", 0.5, 0, 0.5], ["Li", "2i", 0.0784, 0.1872, 0.703], ["Li", "2i", 0.1878, 0.3844, 0.3886], ["Li", "2i", 0.2809, 0.6046, 0.0986], ["Mo", "2i", 0.3979, 0.7678, 0.7824], ["O", "2i", 0.0755, 0.6069, 0.8447], ["O", "2i", 0.1696, 0.8125, 0.5753], ["O", "2i", 0.2759, 0.0129, 0.2479], ["O", "2i", 0.3688, 0.1782, 0.9595], ["O", "2i", 0.4504, 0.4259, 0.6614]], "relaxed_in": "r²SCAN", "starting_structure": "a measured one from the Crystallography Open Database"}, "values": {"net_doping_per_cm3": [1e+18, 1e+19, 1e+20, 1e+21], "seebeck_coefficient_microvolt_per_K": {"300 K": [750, 551, 353, 160], "600 K": [806, 607, 409, 211], "900 K": [842, 644, 446, 248]}, "seebeck_coefficient_with_scattering_by_density_of_states_microvolt_per_K": {"300 K": [709, 511, 314, 129], "600 K": [775, 577, 378, 181], "900 K": [813, 615, 417, 219]}, "seebeck_coefficient_by_axis_microvolt_per_K": {"best conducting": {"300 K": [752, 553, 355, 159], "600 K": [799, 601, 402, 202], "900 K": [831, 632, 434, 235]}, "second": {"300 K": [748, 550, 352, 159], "600 K": [807, 609, 411, 212], "900 K": [844, 646, 447, 249]}, "third": {"300 K": [744, 545, 348, 164], "600 K": [834, 636, 438, 245], "900 K": [887, 688, 490, 295]}}, "conductivity_over_relaxation_time_1e18_per_ohm_m_s": {"300 K": [0.0071, 0.071, 0.7, 6.6], "600 K": [0.005, 0.05, 0.5, 4.6], "900 K": [0.0036, 0.036, 0.36, 3.4]}, "conductivity_over_relaxation_time_by_axis_1e18_per_ohm_m_s": {"best conducting": {"300 K": [0.011, 0.11, 1.1, 10], "600 K": [0.0075, 0.075, 0.75, 6.9], "900 K": [0.0052, 0.052, 0.52, 4.8]}, "second": {"300 K": [0.0085, 0.085, 0.85, 7.8], "600 K": [0.006, 0.06, 0.6, 5.6], "900 K": [0.0044, 0.044, 0.44, 4.1]}, "third": {"300 K": [0.0019, 0.019, 0.19, 1.7], "600 K": [0.0015, 0.015, 0.15, 1.4], "900 K": [0.0013, 0.013, 0.13, 1.2]}}, "fermi_level_below_the_valence_band_top_eV": {"300 K": [-0.17, -0.11, -0.05, 0.02], "600 K": [-0.39, -0.27, -0.15, -0.02], "900 K": [-0.63, -0.45, -0.27, -0.09]}, "conductivity_mass_in_electron_masses": {"300 K": [4.0, 4.0, 4.0, 4.3], "600 K": [5.6, 5.6, 5.7, 6.1], "900 K": [7.8, 7.8, 7.8, 8.3]}, "seebeck_mass_in_electron_masses": {"300 K": [7.3, 7.3, 7.2, 6.7], "600 K": [5.6, 5.6, 5.6, 5.3], "900 K": [5.0, 5.0, 5.0, 4.8]}, "highest_power_factor_over_relaxation_time_1e10_W_per_m_K2_s": {"300 K": 17, "600 K": 20, "900 K": 21}, "doping_at_that_power_factor_per_cm3": {"300 K": 8e+20, "600 K": 1e+21, "900 K": 1e+21}, "seebeck_coefficient_at_that_power_factor_microvolt_per_K": {"300 K": 175, "600 K": 211, "900 K": 248}, "gap_of_these_bands_eV": 3.14}, "ground_state": {"method": "r²SCAN", "program": "dft", "energy_above_hull_meV_per_atom": 11, "magnetic_order": "none"}, "notes_on_the_results": {"notes": ["The bands have a gap of 3.14 eV, against a gap of 3.14 eV without spin–orbit coupling.", "Within 0.3 eV of their top, the valence bands have maxima at the zone-boundary point k = (0, 0.5, 0) (one valley), at the zone-boundary point k = (0.5, 0, −0.5) (one valley), at a point near k = (−0.27, 0.06, 0.22) (2 valleys, 0.16 eV lower), at a point near k = (0.3, 0.33, −0.8) (2 valleys, 0.18 eV lower) and further off at other points. Here k is in the reciprocal axes of the conventional cell. Valleys with a barrier of under 15 meV between them count as one.", "The highest power factor is sought among the dopings of 10¹⁷ to 10²¹ per cm³ that give the coefficient the carriers' own sign, and leave the Fermi level within 0.5 eV of the gap. At 600 and 900 K it is still rising at one of those limits.", "The remaining notes are on the crystal's structure and ground state.", "The crystal lies 11 meV per atom above another structure of this formula, one from OQMD in space group C2/c."]}, "run_times": {"this_property": ["r²SCAN+SOC single point with band energies, 2 runs (20 atoms, 60 k-points): 36 s (bands at 275 k-points) and 68 s (bands at 109 k-points) on 16 vCPUs.", "BoltzTraP2, band interpolation and Boltzmann transport (20 atoms, 17 bands, 344 irreducible k-points): 8 s on 4 vCPUs (AMD EPYC).", "BoltzTraP2, band interpolation and search for valleys (20 atoms, 17 bands, 344 irreducible k-points): 3 s on 4 vCPUs (AMD EPYC).", "Together these used 28 vCPU-minutes."]}}